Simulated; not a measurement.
{"formula": "RbCuScSe3", "space_group": "Cmcm", "property": "band gap", "method": {"name": "HSE06, without phonons or spin–orbit coupling", "program": "dft", "known_error": "In our tests HSE06 closed several narrow gaps, of up to 0.3 eV, and an optical one of 0.75 eV. A zero can also be false where the real crystal has a lower symmetry."}, "notes": ["The calculation keeps the crystal's symmetry, so it could miss a gap that needs orbitals or charges to order, or atoms to pair."], "structure": {"cell": {"a": 3.806, "b": 15.406, "c": 10.186}, "sites": [["Rb", "4c", 0, 0.2538, 0.25], ["Cu", "4c", 0, 0.5344, 0.25], ["Sc", "4a", 0, 0, 0], ["Se", "4c", 0, 0.9376, 0.25], ["Se", "8f", 0, 0.3807, 0.5546]], "relaxed_in": "r²SCAN+rVV10", "starting_structure": "a calculated one from the Alexandria database"}, "values": {"band_gap_eV": 0.0}, "ground_state": {"method": "r²SCAN+rVV10", "program": "dft", "energy_above_hull_meV_per_atom": 16, "band_gap_eV": 0.0, "magnetic_order": "none"}, "run_times": {"this_property": ["HSE06 single point with band energies (12 atoms, 81 k-points, bands at 9 k-points): 2.7 min on 16 vCPUs (Intel Xeon).", "HSE06 single point (12 atoms, 81 k-points): 45 s on 16 vCPUs (Intel Xeon).", "Together these used 55 vCPU-minutes."]}}